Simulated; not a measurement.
{"formula": "BeIn2Cl4", "space_group": "I-42m", "property": "spin–orbit splittings at the band edges", "method": {"name": "r²SCAN with spin–orbit coupling", "program": "dft", "known_error": "In our tests on 11 semiconductors with no atom heavier than tellurium, r²SCAN's split-off energies were typically 5% under the measured ones (in Carrier and Wei, arXiv:cond-mat/0403409), while its gaps are usually too narrow, and its spin splittings have had only one test against measurement (Sakano et al., arXiv:1205.3005)."}, "notes": ["The bands, and so the gap, were made self-consistent with spin–orbit coupling, with no atom moved.", "Coordinates of k are in the reciprocal axes of the conventional cell."], "caution": "The crystal's structure or ground state is in some doubt; see the notes after the results.", "structure": {"cell": {"a": 7.667, "c": 5.585}, "sites": [["Be", "2a", 0, 0, 0], ["In", "4d", 0, 0.5, 0.25], ["Cl", "8i", 0.15, 0.15, 0.2177]], "relaxed_in": "r²SCAN+rVV10", "starting_structure": "a calculated one from the Alexandria database"}, "values": {"r²SCAN_gap_without_the_coupling_eV": 0.36, "r²SCAN_gap_with_the_coupling_eV": 0.38, "valence_top_at": "zone-boundary point k = (1, 0, 0)", "conduction_bottom_at": "zone-boundary point k = (1, 0, 0)", "valence_spin_splitting_meV": 0, "valence_spin_splitting_coefficient_α_eV_Å": "under 0.05", "conduction_spin_splitting_meV": 0, "conduction_spin_splitting_coefficient_α_eV_Å": "under 0.05"}, "ground_state": {"method": "r²SCAN+rVV10", "program": "dft", "energy_above_hull_meV_per_atom": 0, "magnetic_order": "none"}, "notes_on_the_results": {"notes": ["Without the coupling, neither edge is a threefold level that lies clear of the other bands, so no split-off energy is given.", "Spins at the valence edge: the band's two branches lie within 1 meV of each other. Near the zone-boundary point k = (1, 0, 0) they have no splitting that is linear in k, or one with a coefficient under 0.05 eV Å. The fit gives about 0.010, which is too small to be resolved here.", "Spins at the conduction edge: the band's two branches lie within 1 meV of each other. Near the zone-boundary point k = (1, 0, 0) they have no splitting that is linear in k, or one with a coefficient under 0.05 eV Å.", "The remaining notes are on the crystal's structure and ground state.", "The crystal's relaxation began in space group Fmm2 with 7 atoms in the primitive cell, and ended within 0.03 Å of the higher symmetry of space group I-42m.", "In r²SCAN+rVV10, a gap as narrow as this crystal's is often half the real one, or less."]}, "run_times": {"this_property": ["r²SCAN single point, 2 runs (7 atoms): 6 s (4×4×4 k-mesh) and 11 s (256 k-points) on 4 vCPUs (Intel Xeon).", "r²SCAN single point with band energies, 2 runs (7 atoms, 160 k-points): 9 s (bands at 3 k-points) and 19 s (bands at 89 k-points) on 4 vCPUs (Intel Xeon).", "r²SCAN+SOC single point with band energies (7 atoms, 96 k-points, with a search for the band edges over many further k-points): 22 s on 16 vCPUs (Intel Xeon).", "Together these used 8.9 vCPU-minutes."]}}